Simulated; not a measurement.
{"formula": "Gd3CmZr4O14", "space_group": "R-3m", "property": "relaxed structure and formation energy", "method": {"name": "r²SCAN", "program": "dft", "known_error": "On compounds of Pa to Cm in our tests, with or without rVV10, it missed over 50 measured formation enthalpies by 0.07 to 0.08 eV per atom and 147 volumes by 2.2% on average."}, "notes": ["DFT took every step of the relaxation. No distortion of lower symmetry was looked for, except any that an order of spins or orbitals brings, so the crystal may be unstable against one.", "The values with spin–orbit coupling rest on a further run, with no atom moved and the spins started along c. All the others leave it out. With Pa to Cm we haven't tested the coupling's effect on the formation energy against measurement, and it can differ much between functionals and between programs.", "The hull is built from a list of measured and predicted phases of these elements, in the same method. Most of those were relaxed by a learned potential and then loosely by DFT, which in a few left the potential's cell as it was.", "In our tests the cohesive energies of 22 transition metals missed by 0.4 eV per atom on average, and a compound carries its elements' errors in proportion.", "In our tests the cohesive energies of Th to Cm missed by up to 1 eV per atom.", "The density takes Cm's mass number as 247.", "A label such as Zr1 counts that element's sites, in the structure's order.", "Our list of phases has no other structure of this formula, so none was compared.", "Nearly all the compounds of Cm from which the hull is built are copies of like elements' compounds, so a missing competing phase is likelier than usual.", "Curium has no stable isotope, so this crystal is radioactive.", "The gap in r²SCAN is typically 20 to 30% too narrow, by our tests.", "With spin–orbit coupling a gap in r²SCAN is usually too narrow, so it needn't be nearer the real one than the gap without.", "r²SCAN can choose the wrong magnetic order, or give one to a crystal that really has none."], "caution": "Some of these results are doubtful; see the notes after them.", "structure": {"cell": {"a": 7.495, "c": 18.352}, "sites": [["Gd", "9d", 0.5, 0, 0.5], ["Cm", "3a", 0, 0, 0], ["Zr", "3b", 0, 0, 0.5], ["Zr", "9e", 0.5, 0, 0], ["O", "6c", 0, 0, 0.1271], ["O", "18h", 0.1414, 0.8586, 0.4457], ["O", "18h", 0.141, 0.859, 0.6962]], "relaxed_in": "r²SCAN", "before_relaxation": {"source": "a guess, made by putting other elements into another crystal's structure, with its cell estimated from like compounds, by learned potentials and a fit to DFT's volumes", "space_group": "R-3m", "cell": {"a": 7.532, "c": 18.466}, "sites": [["Gd", "9d", 0.5, 0, 0.5], ["Cm", "3a", 0, 0, 0], ["Zr", "3b", 0, 0, 0.5], ["Zr", "9e", 0.5, 0, 0], ["O", "6c", 0, 0, 0.1277], ["O", "18h", 0.141, 0.859, 0.4455], ["O", "18h", 0.1408, 0.8592, 0.6962]]}}, "values": {"formation_energy_eV_per_atom": -3.725, "energy_above_hull_meV_per_atom": 14, "cohesive_energy_eV_per_atom": 7.29, "band_gap_eV": 2.85, "gap_is_direct": false, "least_direct_gap_eV": 3.08, "density_g_per_cm3": 7.3, "volume_Å3_per_atom": 13.53, "magnetic_order": "ferrimagnetic", "kind_of_order_is_decided_in_this_method": false, "net_moment_μB_per_formula_unit": 14.0, "formation_energy_with_spin_orbit_eV_per_atom": -3.72, "band_gap_with_spin_orbit_eV": 2.45, "dimensions_of_bonding": 3, "is_polar": false, "nearest_neighbours_Å": {"Zr–O": 2.09, "Gd–O": 2.28, "Cm–O": 2.33}, "neighbours": {"Gd": "8 O (2 at 2.28, 2 at 2.54 and 4 at 2.55 Å) [distorted GdO₈ cube]", "Cm": "8 O (2 at 2.33 and 6 at 2.55 Å) [distorted CmO₈ cube]", "Zr1 and Zr2": "6 O at 2.09 Å [ZrO₆ octahedron, angles 81 to 99°]", "O1": "3 Gd at 2.28 Å and 1 Cm at 2.33 Å", "O2": "2 Zr at 2.09 Å (128° apart) and 2 Gd at 2.55 Å", "O3": "2 Zr at 2.09 Å (127° apart), 1 Gd at 2.54 Å and 1 Cm at 2.55 Å"}, "shortest_distances_of_other_pairs_Å": {"Gd–Cm": 3.75, "Gd–Zr": 3.75, "Zr–Zr": 3.75, "Gd–Gd": 3.75, "Cm–Zr": 3.75}, "lowest_mixture_of_other_formulas": [{"formula": "Gd4Zr3O12", "space_group": "P-1", "share_of_atoms": 0.648, "formation_energy_eV_per_atom": -3.768, "structure_is_by_analogy": true}, {"formula": "Cm2Zr2O7", "space_group": "Fd-3m", "share_of_atoms": 0.25, "formation_energy_eV_per_atom": -3.662, "structure_is_by_analogy": true}, {"formula": "ZrO2", "space_group": "P2_1/c", "share_of_atoms": 0.102, "formation_energy_eV_per_atom": -3.742, "structure_is_from": "the Materials Project"}], "energy_above_that_mixture_meV_per_atom": 14}, "notes_on_the_results": {"notes": ["Through its 8 O, Gd shares edges with 4 Gd, 2 Cm and 6 Zr. Through its 8 O, Cm shares edges with 6 Gd and 6 Zr. Through its 6 O, Zr1 shares edges with 6 Gd, and corners with 6 Zr (Zr–O–Zr 128°). Through its 6 O, Zr2 shares edges with 4 Gd and 2 Cm, and corners with 6 Zr (Zr–O–Zr 127 to 128°).", "The formation energy is relative to ferromagnetic hcp Gd, antiferromagnetic distorted double hcp Cm, ω-Zr (lower in r²SCAN than its usual form) and O₂ molecules.", "The relaxed crystal is itself among the listed phases, one built by analogy with a form of La₃NdZr₄O₁₄.", "The magnetic order is undecided, since the lowest states are too close to rank with confidence.", "The band gap runs from the top of the valence bands at a point near k = (0.38, 0.37, 0) in the minority spin to the bottom of the conduction bands at Γ in the other. The least direct gap within one spin lies at Γ. Here k is in the reciprocal axes of the conventional cell."]}, "run_times": {"relaxation_and_ground_state": ["r²SCAN single point, 7 runs (spin-polarised): from 27 s (22 atoms, 3×3×3 k-mesh, light settings) to 93 s (44 atoms, 16 k-points, light settings) on 4 vCPUs (Intel Xeon), summing to 6.9 min.", "r²SCAN single point, 8 runs (spin-polarised): from 26 s (22 atoms, 128 k-points) to 4.1 min (44 atoms, 64 k-points) on 16 vCPUs (Intel Xeon), summing to 9.3 min.", "r²SCAN relaxation (22 atoms, 3×3×3 k-mesh, spin-polarised, 5 steps): 53 s on 16 vCPUs (Intel Xeon).", "r²SCAN single point with band energies, 2 runs (22 atoms, 128 k-points, spin-polarised): 39 s (bands at 17 k-points) and 62 s (bands at 33 k-points) on 16 vCPUs (Intel Xeon).", "r²SCAN single point with band energies (22 atoms, 3×3×3 k-mesh, bands at 10 k-points, spin-polarised): 84 s on 4 vCPUs (Intel Xeon).", "r²SCAN+SOC single point with band energies, 2 runs (22 atoms, 3×3×3 k-mesh): 2.8 min (bands at 10 k-points) and 12 min (with a search for the band edges over many further k-points) on 16 vCPUs (Intel Xeon).", "Together these used 7.6 vCPU-hours."]}}